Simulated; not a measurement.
{"formula": "ErMgPd", "space_group": "P-62m", "property": "relaxed structure and formation energy", "method": {"name": "r²SCAN", "program": "our DFT code", "known_error": "On compounds of trivalent lanthanides with 4f in the core in our tests, it missed measured volumes by 1.5% and five formation enthalpies by 0.1 eV per atom on average. Its competing phases and elements may have used one too. Put on one zero, their energies agreed within 0.13 meV per atom in nine of ten, but about one magnetic run in fifty ended in another state."}, "notes": ["A learned potential took the relaxation's first steps, and DFT finished it. No distortion of lower symmetry was looked for, except any that an order of spins or orbitals brings, so the crystal may be unstable against one.", "The hull is built from a list of measured and predicted phases of these elements, in the same method. Most of those were relaxed by a learned potential and then loosely by DFT, which in a few left the potential's cell as it was.", "The states at the Fermi level are averaged over about 0.1 eV.", "A label such as Pd1 counts that element's sites, in the structure's order.", "Our list of phases has no other structure of this formula, so none was compared.", "Er is calculated as trivalent, with its 4f electrons held in the core, so their moment and levels are left out. Its PAW file is pslibrary's, regenerated with an added f projector that was set by agreement with VASP.", "Holding 4f in the core leaves false steps in formation energy from one lanthanide to the next. The energy above the hull mostly cancels these steps. A frozen 4f shell overstates the lanthanides' contraction. In our r²SCAN tests against measured cells, insulators' volumes were typically 2% too large with Pr or Nd and 1 to 2% too small with Dy to Tm, against 0.5% too large with Y, La or Lu."], "structure": {"cell": {"a": 7.367, "c": 4.023}, "sites": [["Er", "3f", 0.4121, 0, 0], ["Mg", "3g", 0.755, 0, 0.5], ["Pd", "1a", 0, 0, 0], ["Pd", "2d", "1/3", "2/3", 0.5]], "relaxed_in": "r²SCAN", "before_relaxation": {"source": "a calculated one from the Materials Project", "space_group": "P-62m", "cell": {"a": 7.333, "c": 4.062}, "sites": [["Er", "3f", 0.4116, 0, 0], ["Mg", "3g", 0.756, 0, 0.5], ["Pd", "1a", 0, 0, 0], ["Pd", "2d", "1/3", "2/3", 0.5]]}}, "values": {"formation_energy_eV_per_atom": -0.707, "energy_above_hull_meV_per_atom": 0, "band_gap_eV": 0.0, "states_at_fermi_level_per_eV_per_atom": 0.73, "unenhanced_sommerfeld_coefficient_mJ_per_K2_per_mol_of_atoms": 1.72, "density_g_per_cm3": 7.85, "volume_Å3_per_atom": 21.01, "magnetic_order_without_4f_moments": "none", "dimensions_of_bonding": 3, "is_polar": false, "nearest_neighbours_Å": {"Mg–Pd": 2.7, "Er–Pd": 3.0}, "neighbours": {"Er": "5 Pd (4 at 3.00 and 1 at 3.04 Å) and 6 Mg (2 at 3.23 and 4 at 3.32 Å)", "Mg": "4 Pd (2 at 2.70 and 2 at 2.84 Å), 2 Mg at 3.13 Å and 6 Er (2 at 3.23 and 4 at 3.32 Å)", "Pd1": "6 Mg at 2.70 Å and 3 Er at 3.04 Å", "Pd2": "3 Mg at 2.84 Å and 6 Er at 3.00 Å"}, "shortest_distances_of_other_pairs_Å": {"Er–Er": 3.85}, "lowest_mixture_of_other_formulas": [{"formula": "Er2MgPd2", "space_group": "P4/mbm", "share_of_atoms": 0.556, "formation_energy_eV_per_atom": -0.824, "structure_is_by_analogy": true}, {"formula": "ErMg2Pd", "space_group": "Cmcm", "share_of_atoms": 0.444, "formation_energy_eV_per_atom": -0.531, "structure_is_by_analogy": true}], "energy_above_that_mixture_meV_per_atom": -14}, "notes_on_the_results": {"notes": ["The formation energy is relative to hcp Er (taken without spin, though weak 5d moments would lower it by about 20 meV per atom), hcp Mg and fcc Pd (ferromagnetic in r²SCAN, unlike the real metal; the moments lower it by about 10 meV per atom).", "The relaxed crystal is itself among the listed phases, one from the Materials Project, and the Materials Project or the COD lists a sample in its space group.", "No lower state came from starting with parallel or opposed spins."]}, "run_times": {"relaxation_and_ground_state": ["The learned potential PET-OMat, first guess at the structure, which DFT may not use (9 atoms): 6 s on 4 vCPUs (AMD EPYC).", "Our DFT code, r²SCAN single point, 11 runs: from 9 s (9 atoms, 225 k-points, light settings) to 29 s (9 atoms, 54 k-points, spin-polarised) on 4 vCPUs (AMD EPYC), summing to 3.3 min.", "Our DFT code, r²SCAN single point, 3 runs (18 atoms, spin-polarised, light settings): from 24 s to 26 s (both of those: 180 k-points) on 16 vCPUs (AMD EPYC), summing to 75 s.", "Our DFT code, r²SCAN relaxation (9 atoms, 250 k-points, 5 steps): 31 s on 4 vCPUs (AMD EPYC).", "Our DFT code, r²SCAN relaxation (9 atoms, 637 k-points, 5 steps): 13 s on 16 vCPUs (AMD EPYC).", "Our DFT code, r²SCAN single point with band energies (9 atoms, 270 k-points, bands at 120 k-points): 9 s on 16 vCPUs (AMD EPYC).", "Together these used 41 vCPU-minutes."]}}